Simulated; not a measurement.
{"property": "core-level binding energies and their shifts (XPS)", "surface": "bare Mo(110)", "species": "acetone (acetone), adsorbed whole. 1 of its C is bonded to 1 Mo of the surface; its O is bonded to 3 Mo of the surface.", "structure_from": "r²SCAN+rVV10 in our DFT code relaxed it, after a search with a learned potential. It's the lowest structure found in which the adsorbate stays whole, and its reactions, which may lead lower, weren't searched for. In that functional it lies at -2.15 eV from the clean slab and the free adsorbate.", "series": ["Core levels after adsorption of aldehydes and ketones on bare Mo(110), changing the groups on the carbonyl", "Core levels after adsorption of acetone on the close-packed faces of bare metals, changing the metal", "Core levels after adsorption of acetone on the metals, nitrides and oxides that meet in selective deposition, changing the surface"], "slab": "The slab was cut from the bulk crystal, with 4 atomic layers. The lowest 2 are held at the bulk's places. Here its cell has 64 Mo, 3 C, O and 6 H in all, on 1.12 nm², which makes 0.89 of the added species per nm².", "definition": "A binding energy is the energy that takes one electron out of that atom's core shell, with the other electrons relaxed and the nuclei held, as in the main line of an X-ray photoelectron spectrum (XPS). It counts from the Fermi level. For a shift from a gas, the clean face's work function is added. A shift is this line less the other, so that a positive one is a higher binding energy. Its initial-state part is the change in the depth of the shell's Kohn–Sham level without a hole, and its final-state part is the rest, which is negative where the hole is better screened. Satellites, multiplets and vibrations are left out.", "method": "Plane-wave PAW DFT in VASP 6.6.1, in r²SCAN, RPBE and PBEsol, all on that one structure, with a cutoff of 450 eV, real-space projectors, Gaussian smearing of 0.15 eV, a Γ-centred 3×3 mesh, and the Coulomb kernel cut off across the vacuum. The PAW files are Mo_sv, C, O and H. Each energy is the difference of two self-consistent total energies, with and without the hole (ΔSCF). The hole is spherical and has no spin, and the rest of the core is frozen. The runs have no spin. The electron goes to the Fermi level. Our own classical correction, for a charge and its mirror image with the calculated dipole, takes out the repulsion of the hole's periodic images. Charges are Bader's, from critic2, and count the hole's own. They're only a rough guide to a shift, since a hole makes its atom's basin swell, and the border between two atoms of one element moves easily. So a species' gain of Bader electrons overstates what the hole draws from the slab, most of all where its atom is bonded to the surface. A bond here is a distance within about 0.4 Å of the sum of two covalent radii.", "scale": "The calculation gives only differences, so each functional is made to match one measured line of each element, which no shift depends on: O 1s at 539.9 eV in H2O gas (as given by Ozaki et al., 2016); C 1s at 290.84 eV in CH4 gas (as given by Wang and Chong, 2025); Mo 3d5/2 at 227.9 eV from the Fermi level in molybdenum (as given by the X-Ray Data Booklet).", "known_errors": "Our lab check was on faces of metals, clean and with atoms or small molecules. r²SCAN missed 19 measured shifts of the substrate's own top atoms by 0.07 eV on average, or 20% of their mean size (RPBE by 0.06 eV and PBEsol by 0.06 eV), and by 0.1 at most, and had the right sign in 15 of the 15 of 0.2 eV or more. It missed 34 binding energies by 0.20 eV on average, or 0.05% (RPBE by 0.26 eV and PBEsol by 0.27 eV), and by 0.7 at most. In a change of those from one species or surface to another it missed by 0.29 eV, or 23% of the changes' mean size. That met our own marks. On the molecules by which we chose the PAW files, r²SCAN's shifts differed on average from those of all-electron PySCF, whose whole core relaxes, by 0.03 eV for O (2%; 8 molecules; 0.05 eV in the final-state part alone), 0.05 eV for C (1%; 10 molecules; 0.03 eV in the final-state part alone) and 0.17 eV for Mo (3%; 4 molecules; 0.04 eV in the final-state part alone). In tests on Al, Cu or Ru, a line moved by 0.02 eV on average and 0.07 at most with the holes twice as far apart, at the same coverage (6 holes, in PBEsol); by 0.01 eV on average and 0.02 at most with a finer k-mesh (6 holes, in PBEsol); by 0.04 eV on average and 0.14 at most with a cutoff of 600 eV and exact projectors (6 holes, in r²SCAN). At the top of a tall species the holes' distance moved one by 0.11 eV. No thicker slab of a metal was tested. No shift of a surface species from a free molecule was checked against measurements, and such a one also has the error of the face's vacuum level. The lines are for this coverage, and include the field of the species in the other cells. In three PBEsol tests outside metals, a quarter of the coverage moved a line by 0.14 to 0.37 eV, or 14 to 27% of the species' change to the vacuum level. A line also depends on its structure: bonds 0.02 Å shorter moved one molecule's Hf 4f by 0.22 eV.", "substrate": {"about": "Its own lines are of a hole in a supercell of 64 atoms of the bulk crystal, at the slab's calculated lattice. The scales' crystals have lattices of their own, so even a pure metal's line can differ a little from the one that sets its scale.", "binding_energy_eV": {"Mo 3d5/2": {"r²SCAN": 227.9, "RPBE": 227.9, "PBEsol": 227.9}}, "clean_face's_work_function_eV": {"r²SCAN": 4.63, "RPBE": 4.45, "PBEsol": 4.74}, "work_function_with_the_species_in_r²SCAN_eV": 4.08}, "lines": [{"line": "O 1s", "atom": "O1", "which_is": "O in acetone, bonded to C, and to 3 Mo of the surface", "atoms_like_it_with_itself": 1, "bond_lengths_ang": {"C": [1.46], "surface Mo": [2.14, 2.14, 2.24]}, "height_over_the_clean_face's_outermost_heavy_atom_ang": 1.4, "binding_energy_eV": {"r²SCAN": 531.79, "RPBE": 531.83, "PBEsol": 532.04}, "shifts": [{"from": "free acetone's O bonded to C", "eV": {"r²SCAN": -1.35, "RPBE": -1.47, "PBEsol": -1.1}, "initial-state_part_in_r²SCAN_eV": 2.73, "final-state_part_in_r²SCAN_eV": -4.08}], "in_r²SCAN": {"bader_charge_without_and_with_the_hole_e": [-1.15, -0.76], "species'_gain_of_bader_electrons_with_the_hole": 0.64, "correction_for_the_hole's_images_already_included_eV": 0.0}}, {"line": "C 1s", "atom": "C2", "which_is": "C in acetone, bonded to O and 2 C, and to Mo of the surface", "atoms_like_it_with_itself": 1, "bond_lengths_ang": {"O": [1.46], "C": [1.5, 1.51], "surface Mo": [2.17]}, "height_over_the_clean_face's_outermost_heavy_atom_ang": 2.2, "binding_energy_eV": {"r²SCAN": 285.11, "RPBE": 285.12, "PBEsol": 285.27}, "shifts": [{"from": "free acetone's C bonded to O and 2 C", "eV": {"r²SCAN": -3.96, "RPBE": -3.93, "PBEsol": -3.69}, "initial-state_part_in_r²SCAN_eV": -0.03, "final-state_part_in_r²SCAN_eV": -3.93}], "in_r²SCAN": {"bader_charge_without_and_with_the_hole_e": [0.17, -0.63], "species'_gain_of_bader_electrons_with_the_hole": 0.72, "correction_for_the_hole's_images_already_included_eV": -0.01}}, {"line": "C 1s", "atom": "C3", "which_is": "C in acetone, bonded to 3 H and C", "atoms_like_it_with_itself": 1, "bond_lengths_ang": {"H": [1.09, 1.09, 1.1], "C": [1.51]}, "height_over_the_clean_face's_outermost_heavy_atom_ang": 3.2, "binding_energy_eV": {"r²SCAN": 284.57, "RPBE": 284.6, "PBEsol": 284.54}, "shifts": [{"from": "free acetone's C bonded to 3 H and C", "eV": {"r²SCAN": -1.92, "RPBE": -2.02, "PBEsol": -1.85}, "initial-state_part_in_r²SCAN_eV": 0.53, "final-state_part_in_r²SCAN_eV": -2.45}], "in_r²SCAN": {"bader_charge_without_and_with_the_hole_e": [0.02, -1.12], "species'_gain_of_bader_electrons_with_the_hole": 0.49, "correction_for_the_hole's_images_already_included_eV": -0.06}}, {"line": "C 1s", "atom": "C4", "which_is": "C in acetone, bonded to 3 H and C", "atoms_like_it_with_itself": 1, "bond_lengths_ang": {"H": [1.09, 1.1, 1.11], "C": [1.5]}, "height_over_the_clean_face's_outermost_heavy_atom_ang": 2.8, "binding_energy_eV": {"r²SCAN": 284.69, "RPBE": 284.68, "PBEsol": 284.64}, "shifts": [{"from": "free acetone's C bonded to 3 H and C", "eV": {"r²SCAN": -1.81, "RPBE": -1.93, "PBEsol": -1.75}, "initial-state_part_in_r²SCAN_eV": 1.03, "final-state_part_in_r²SCAN_eV": -2.84}], "in_r²SCAN": {"bader_charge_without_and_with_the_hole_e": [-0.02, -1.11], "species'_gain_of_bader_electrons_with_the_hole": 0.52, "correction_for_the_hole's_images_already_included_eV": -0.03}}, {"line": "Mo 3d5/2", "atom": "Mo5", "which_is": "surface Mo bonded to 10 Mo, and to C and O of the species", "atoms_like_it_with_itself": 1, "bond_lengths_ang": {"Mo": "2.71 to 3.16", "species C": [2.17], "species O": [2.24]}, "height_over_the_clean_face's_outermost_heavy_atom_ang": 0.1, "binding_energy_eV": {"r²SCAN": 227.84, "RPBE": 227.81, "PBEsol": 227.81}, "shifts": [{"from": "the substrate's own line", "eV": {"r²SCAN": -0.06, "RPBE": -0.08, "PBEsol": -0.09}, "initial-state_part_in_r²SCAN_eV": 0.08, "final-state_part_in_r²SCAN_eV": -0.14}], "in_r²SCAN": {"bader_charge_without_and_with_the_hole_e": [0.33, -0.13], "correction_for_the_hole's_images_already_included_eV": 0.0}}, {"line": "Mo 3d5/2", "atom": "Mo6", "which_is": "surface Mo bonded to 10 Mo, and to O of the species", "atoms_like_it_with_itself": 2, "bond_lengths_ang": {"Mo": "2.63 to 3.18", "species O": [2.14]}, "height_over_the_clean_face's_outermost_heavy_atom_ang": 0.0, "binding_energy_eV": {"r²SCAN": 227.83, "RPBE": 227.82, "PBEsol": 227.82}, "shifts": [{"from": "the substrate's own line", "eV": {"r²SCAN": -0.06, "RPBE": -0.08, "PBEsol": -0.07}, "initial-state_part_in_r²SCAN_eV": 0.06, "final-state_part_in_r²SCAN_eV": -0.12}], "in_r²SCAN": {"bader_charge_without_and_with_the_hole_e": [0.21, -0.22], "range_of_the_like_atoms'_initial-state_shifts_from_this_one_eV": [0.0, 0.14], "correction_for_the_hole's_images_already_included_eV": 0.0}}], "agreement_of_the_functionals": {"shifts_whose_sign_they_agree_on": 4, "shifts_whose_sign_they_disagree_on": 0, "other_shifts_within_0.1_eV_of_zero_in_one_or_more": 2, "their_mean_span": "0.17 eV, or 11% of the shifts' mean size"}, "clean_face's_top_atoms'_binding_energies_in_r²SCAN_eV": ["Mo bonded to 10 Mo, 0.0 Å deep: 227.71", "Mo bonded to 14 Mo, 2.1 Å deep: 228.03"], "structure": {"about": "In Å, with z along the outward normal. The atoms with lines are numbered, and the rest of the species and the slab's nearest atoms follow.", "cell_ang": [[10.891, 0.0, 0.0], [-3.63, 10.268, 0.0], [0.0, 0.0, 21.0]], "atoms": ["O1 0.00 0.00 0.00", "C2 0.04 1.25 0.77", "C3 1.18 1.24 1.75", "C4 -1.29 1.49 1.43", "Mo5 0.40 1.78 -1.31", "Mo6 1.40 -0.87 -1.38", "H -1.49 0.74 2.21", "H -1.31 2.48 1.87", "H -2.18 1.41 0.76", "H 1.32 2.24 2.15", "H 2.11 0.93 1.27", "H 0.97 0.55 2.58", "Mo -1.43 -0.79 -1.38", "Mo -2.41 1.83 -1.39", "Mo 2.21 -3.36 -1.41", "Mo 4.02 -0.80 -1.42", "Mo 0.40 -2.09 -3.54", "Mo 2.20 0.48 -3.54", "Mo -0.50 4.33 -1.43", "Mo 3.12 1.77 -1.42", "Mo -0.51 0.46 -3.55", "Mo 1.32 3.06 -3.58", "Mo 3.13 -2.10 -3.57", "Mo -1.40 3.04 -3.54", "Mo 2.22 4.32 -1.43", "Mo -0.50 -3.39 -1.43"]}, "run_times": ["the ground state of a slab in VASP, in PBEsol and then RPBE and then r²SCAN (74 atoms): 2,037 s on 16 vCPUs (AMD EPYC).", "a core hole of a slab in VASP, in PBEsol and then RPBE and then r²SCAN, 6 runs (74 atoms): 2,019 to 3,324 s each on 16 vCPUs (AMD EPYC, Intel Xeon)."]}